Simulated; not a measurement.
{"molecule": "TiEtCl3", "what": "How trichloro(ethyl)titanium ionises, takes up an electron and breaks into ions, in the gas", "formula": "C2H5Cl3Ti", "ligands": {"Et": "ethyl"}, "about": "Each species is calculated as one molecule in vacuum, in its lowest form found. Molecules are chosen to fill series, and some have never been made.", "series": ["The ions of MEtCl3, in the gas", "The ions of TiCl3X, in the gas", "The ions of TiEt₄₋ₙClₙ, in the gas", "The ions of TiEtClₙ, in the gas", "Ions by the loss of Et from MEtCl3, in the gas", "Ions by the loss of X from TiCl3X, in the gas", "Ions by the loss of Et from TiEtClₙ, in the gas", "Ions by the loss of Cl from MEtCl3, in the gas", "Ions by the loss of Cl from TiCl3X, in the gas", "Ions by the loss of Cl from TiEtClₙ, in the gas"], "method": {"program": "PySCF 2.15.1, with density fitting. Our own code converges most of its orbitals, by direct minimisation, moves the atoms, and does some of its sums in a faster order.", "structures": "Relaxed in ωB97X-D3(BJ) and def2-TZVP (def2-SVP on C and H past 12 atoms), with core potentials beyond Kr, and with diffuse s and p functions for an anion. Differences of its forces gave the harmonic vibrations. Hirshfeld's charges and spins rest on spherical, spin-restricted Hartree–Fock atoms in their ground configurations, with fractional fillings.", "search": "A neutral's shapes, conformers and spins were searched with the learned potential OrbMol-v2, and then with DFT. Each ion was relaxed in its likely spins, first in def2-SVP, from the neutral's structure, from forms that the potential proposed and, with up to 8 atoms, from stretched and bent ones. It's the lowest form that any start reached, even if its bonds changed. Other isomers weren't searched for, and may lie lower.", "energies": "Differences of single points on those structures, with all electrons and scalar relativity (X2C), in x2c-TZVPPall with diffuse s, p and d functions (on H, x2c-TZVPall with a diffuse s). Each electronic state is the lowest found in ωB97X-D3(BJ), and the other methods start from it. Open shells are unrestricted, and so is a singlet where that was found to lower it. The main method is ωB97M-V, whose VV10 term is added after convergence, and B2GP-PLYP is a double hybrid. Each species has the spin that is lowest in ωB97M-V, unless all three other functionals put another lower. PBE0, and r²SCAN more so, tend to spread a hole or an extra electron too widely, which makes such ions too stable. An anion counts only if it holds its electron, in ωB97M-V and at its own structure, since the energy of one that doesn't depends on the basis.", "CCSD(T)": "On BHandHLYP's determinant of the same state, in x2c-QZVPPall with diffuse s to f functions (on H, x2c-TZVPPall with diffuse s and p). The empty orbitals are cut to the natural ones with fillings over about 10⁻⁴, and MP2 adds the rest. The valence is correlated, with the outer core of groups 1 to 12 and the filled d shell of groups 13 and 14. It isn't extrapolated to a complete basis.", "shared_terms": "Every method's value includes the same spin–orbit shift, from two-component X2C with Boettger's screening, in a split-valence basis, with 30% exact and 70% non-collinear Slater exchange, whose spin part is scaled where a transition metal's spin would otherwise change. In tests that scaling itself lowered a state by up to 0.14 eV (2% of an ionisation energy), and which states had it isn't recorded. The shift can also miss much of a degenerate level's lowering, which matters most in small radicals of heavy metals. Adiabatic values and thresholds are for 0 K, with the same unscaled zero-point energies. Vertical ones have none. An affinity is positive where the anion lies below the neutral.", "neutrals_whose_search_was_refined_in_PBE0-D3(BJ)_in_dft": ["TiEtCl3", "TiCl3", "C2H5", "TiEtCl2"]}, "checks_against_measurements": ["On 24 measured vertical ionisation energies of transition metals' compounds (d⁰ and d¹⁰ halides and oxides, metallocenes and two carbonyls), ωB97M-V is off by a mean of 0.22 eV (2.3%), which passes the limit of 5% that was set beforehand, as do its trends. It had no case like this one, so this counts as unchecked.", "On 23 measured adiabatic ionisation energies of transition metals' compounds (small oxides, carbonyls, Cp compounds and three monofluorides), ωB97M-V is off by a mean of 0.22 eV (2.9%), which passes the limit of 5% that was set beforehand, as do its trends. It had no case like this one, so this counts as unchecked.", "On 36 measured adiabatic electron affinities of transition metals' compounds (mostly oxides and carbonyls, with only two halides), ωB97M-V is off by a mean of 0.20 eV (9.8%), which passes the limit of 12% that was set beforehand, as do its trends. It had no case like this one, so this counts as unchecked.", "On 14 measured vertical detachment energies (two thirds of them of metal halides' closed-shell anions), ωB97M-V is off by a mean of 0.13 eV (2.7%), but that is too few to judge. It gave no value for 1 more. Its mean signed error is -2.0%, and its largest is 0.22 eV. Its differences between related molecules are 17% off, and 5 of the 5 that are clearly not zero have the right sign. The other methods' mean errors are PBE0-D3(BJ) 11.1% on 14, r²SCAN-D4 15.0% on 14, B2GP-PLYP-D3(BJ) 5.4% on 14, CCSD(T) 1.2% on 14.", "On 16 measured thresholds of dissociative ionisation (of halomethanes, three hydrides and three carbonyls), ωB97M-V is off by a mean of 0.25 eV (2.1%), which passes the limit of 3% that was set beforehand, as do its trends. It had no case like this one, so this counts as unchecked.", "Vertical affinities and the other thresholds have no check of their own."], "check_of_the_search": "120 of these molecules, of up to 25 atoms, were drawn at random and calculated again from other starts, with twice the search. Of 63 main-group ones, 59 kept their ionisation energies and adiabatic affinity within 0.05 eV (about 0.5% of an ionisation energy), and in 1 a value changed by over 0.2 eV or only one search found the ion. Of 57 with a transition metal, 54 kept their ionisation energies and adiabatic affinity within 0.05 eV (about 0.5% of an ionisation energy), and in none a value changed by over 0.2 eV or only one search found the ion.", "check_in_a_second_code": "Psi4 1.11 repeated ωB97M-V's single points for 56 small molecules drawn at random, from its own first guess and with no search for the electronic state. Of 99 adiabatic ionisation energies and affinities, 88 agree within 0.02 eV (about 0.2% of an ionisation energy, or 1% of an affinity), and 9 differ by over 0.1 eV. In 8 of those Psi4's total energies are the higher, as they would be if it stopped in a higher state. The median difference is 0.3 meV. ", "doubts": ["Some of these results are doubtful; see the notes after them."], "ionisation": {"vertical_ionisation_energy": {"eV": {"ωB97M-V": 10.16, "PBE0-D3(BJ)": 9.94, "r²SCAN-D4": 9.73, "B2GP-PLYP-D3(BJ)": 9.97, "CCSD(T)": 10.11}, "agreement": "They agree on its sign, and span 0.43 eV (4% of ωB97M-V's).", "of_which_eV": {"spin–orbit": 0.0}}, "adiabatic_ionisation_energy": {"eV": {"ωB97M-V": 9.32, "PBE0-D3(BJ)": 9.13, "r²SCAN-D4": 8.96, "B2GP-PLYP-D3(BJ)": 9.16, "CCSD(T)": 9.33}, "agreement": "They agree on its sign, and span 0.37 eV (4% of ωB97M-V's).", "of_which_eV": {"zero-point": -0.06, "spin–orbit": 0.0}}, "the_ion's_relaxation_from_the_neutral's_structure_in_ωB97M-V_eV": -0.78, "the_orbital_that_is_emptied_in_ωB97M-V": {"percent_on": {"C 2p": 54, "Ti 3d": 26, "H 1s": 12}, "rms_radius_Å": 1.6, "without_that_electron_it_is_a": "doublet"}}, "attachment": {"vertical_electron_affinity": {"eV": {"ωB97M-V": 1.83, "PBE0-D3(BJ)": 1.67, "r²SCAN-D4": 1.34, "B2GP-PLYP-D3(BJ)": 1.51, "CCSD(T)": 1.6}, "agreement": "They agree on its sign, and span 0.49 eV (27% of ωB97M-V's).", "of_which_eV": {"spin–orbit": 0.0}}, "adiabatic_electron_affinity": {"eV": {"ωB97M-V": 2.39, "PBE0-D3(BJ)": 2.18, "r²SCAN-D4": 1.86, "B2GP-PLYP-D3(BJ)": 2.04, "CCSD(T)": 2.09}, "agreement": "They agree on its sign, and span 0.53 eV (22% of ωB97M-V's).", "of_which_eV": {"zero-point": 0.05, "spin–orbit": 0.0}}, "anion's_vertical_detachment_energy": {"eV": {"ωB97M-V": 2.81, "PBE0-D3(BJ)": 2.59, "r²SCAN-D4": 2.19, "B2GP-PLYP-D3(BJ)": 2.44, "CCSD(T)": 2.51}, "agreement": "They agree on its sign, and span 0.62 eV (22% of ωB97M-V's).", "of_which_eV": {"spin–orbit": 0.0}}, "the_ion's_relaxation_from_the_neutral's_structure_in_ωB97M-V_eV": -0.51, "the_extra_electron's_orbital_in_the_relaxed_anion_in_ωB97M-V": {"percent_on": {"Ti 3d": 79, "Cl 3p": 12, "beyond the free atoms' filled and partly filled shells": 7}, "rms_radius_Å": 1.2, "without_that_electron_it_is_a": "singlet"}}, "breaking": {"a_threshold_is": "The least energy that an electron has to bring, for two parts at rest in their lowest forms. An ion can appear later than that, since no barrier or rate of breaking is calculated, and attachment happens only at the molecule's resonances, which aren't calculated either. A negative threshold means that the step gives out energy. To break a bond into neutrals or an ion pair, an electron usually has to excite the molecule first, which can take several eV more than the energy given. Only the breaks that are listed were calculated, and another, such as one within a ligand or the loss of H2 or HX, may need less.", "breaks": [{"parts": [{"species": "TiCl3", "name": "titanium trichloride", "spins": {"TiCl3": "doublet", "TiCl3⁺": "singlet", "TiCl3⁻": "triplet"}, "in_ωB97M-V_eV": {"adiabatic ionisation energy": 9.18, "adiabatic electron affinity": 2.18}}, {"species": "C2H5", "name": "ethyl radical", "spins": {"C2H5": "doublet", "C2H5⁺": "singlet", "C2H5⁻": "singlet"}, "in_ωB97M-V_eV": {"adiabatic ionisation energy": 7.99, "adiabatic electron affinity": -0.24}}], "thresholds": [{"bond dissociation energy at 0 K": "TiEtCl3 → TiCl3 + C2H5", "eV": {"ωB97M-V": 1.99, "PBE0-D3(BJ)": 2.04, "r²SCAN-D4": 2.16, "B2GP-PLYP-D3(BJ)": 2.24, "CCSD(T)": 2.31}, "agreement": "They agree on its sign, and span 0.32 eV (16% of ωB97M-V's).", "of_which_eV": {"zero-point": -0.14, "spin–orbit": 0.0}}, {"dissociative ionisation": "e⁻ + TiEtCl3 → TiCl3⁺ + C2H5 + 2 e⁻", "eV": {"ωB97M-V": 11.16, "PBE0-D3(BJ)": 11.01, "r²SCAN-D4": 10.83, "B2GP-PLYP-D3(BJ)": 11.0, "CCSD(T)": 11.16}, "agreement": "They agree on its sign, and span 0.33 eV (3% of ωB97M-V's).", "of_which_eV": {"zero-point": -0.12, "spin–orbit": 0.0}, "dissociation_energy_of_TiEtCl3⁺_into_these_in_ωB97M-V_eV": 1.84}, {"dissociative ionisation": "e⁻ + TiEtCl3 → TiCl3 + C2H5⁺ + 2 e⁻", "eV": {"ωB97M-V": 9.98, "PBE0-D3(BJ)": 10.2, "r²SCAN-D4": 10.45, "B2GP-PLYP-D3(BJ)": 10.33, "CCSD(T)": 10.4}, "agreement": "They agree on its sign, and span 0.47 eV (5% of ωB97M-V's).", "of_which_eV": {"zero-point": -0.11, "spin–orbit": 0.0}, "dissociation_energy_of_TiEtCl3⁺_into_these_in_ωB97M-V_eV": 0.66}, {"dissociative attachment": "e⁻ + TiEtCl3 → TiCl3⁻ + C2H5", "eV": {"ωB97M-V": -0.19, "PBE0-D3(BJ)": 0.0, "r²SCAN-D4": 0.32, "B2GP-PLYP-D3(BJ)": 0.24, "CCSD(T)": 0.35}, "agreement": "They disagree on its sign, and span 0.54 eV (284% of ωB97M-V's).", "of_which_eV": {"zero-point": -0.17, "spin–orbit": 0.0}, "dissociation_energy_of_TiEtCl3⁻_into_these_in_ωB97M-V_eV": 2.2}, {"dissociative attachment": "e⁻ + TiEtCl3 → TiCl3 + C2H5⁻", "eV": {"ωB97M-V": 2.23, "PBE0-D3(BJ)": 2.42, "r²SCAN-D4": 2.6, "B2GP-PLYP-D3(BJ)": 2.58, "CCSD(T)": 2.53}, "agreement": "They agree on its sign, and span 0.37 eV (17% of ωB97M-V's).", "of_which_eV": {"zero-point": -0.18, "spin–orbit": 0.0}, "dissociation_energy_of_TiEtCl3⁻_into_these_in_ωB97M-V_eV": 4.62}, {"ion pair": "e⁻ + TiEtCl3 → TiCl3⁻ + C2H5⁺ + e⁻", "eV": {"ωB97M-V": 7.8, "PBE0-D3(BJ)": 8.16, "r²SCAN-D4": 8.61, "B2GP-PLYP-D3(BJ)": 8.33, "CCSD(T)": 8.44}, "agreement": "They agree on its sign, and span 0.81 eV (10% of ωB97M-V's).", "of_which_eV": {"zero-point": -0.13, "spin–orbit": 0.0}}]}, {"parts": [{"species": "TiEtCl2", "name": "dichloro(ethyl)titanium", "spins": {"TiEtCl2": "doublet", "TiEtCl2⁺": "singlet", "TiEtCl2⁻": "triplet"}, "in_ωB97M-V_eV": {"adiabatic ionisation energy": 7.72, "adiabatic electron affinity, to TiEtCl2⁻ (rearranged)": 1.52}, "notes": ["TiEtCl2 has 1 further Ti–C contact at a bonding distance (2.44 Å) and 1 further Ti–H contact at a bonding distance (2.06 Å).", "TiEtCl2⁻ has 1 stretched or broken Ti–H bond (3.30 Å)."]}, {"species": "Cl", "name": "chlorine atom", "spins": {"Cl": "doublet", "Cl⁺": "triplet", "Cl⁻": "singlet"}, "in_ωB97M-V_eV": {"adiabatic ionisation energy": 12.99, "adiabatic electron affinity": 3.59}}], "thresholds": [{"bond dissociation energy at 0 K": "TiEtCl3 → TiEtCl2 + Cl", "eV": {"ωB97M-V": 4.07, "PBE0-D3(BJ)": 4.18, "r²SCAN-D4": 4.47, "B2GP-PLYP-D3(BJ)": 4.39, "CCSD(T)": 4.36}, "agreement": "They agree on its sign, and span 0.40 eV (10% of ωB97M-V's).", "of_which_eV": {"zero-point": -0.08, "spin–orbit": -0.04}}, {"dissociative ionisation": "e⁻ + TiEtCl3 → TiEtCl2⁺ + Cl + 2 e⁻", "eV": {"ωB97M-V": 11.8, "PBE0-D3(BJ)": 11.77, "r²SCAN-D4": 11.85, "B2GP-PLYP-D3(BJ)": 11.83, "CCSD(T)": 11.87}, "agreement": "They agree on its sign, and span 0.10 eV (1% of ωB97M-V's).", "of_which_eV": {"zero-point": -0.05, "spin–orbit": -0.04}, "dissociation_energy_of_TiEtCl3⁺_into_these_in_ωB97M-V_eV": 2.48}, {"dissociative ionisation": "e⁻ + TiEtCl3 → TiEtCl2 + Cl⁺ + 2 e⁻", "eV": {"ωB97M-V": 17.06, "PBE0-D3(BJ)": 17.15, "r²SCAN-D4": 17.5, "B2GP-PLYP-D3(BJ)": 17.27, "CCSD(T)": 17.26}, "agreement": "They agree on its sign, and span 0.44 eV (3% of ωB97M-V's).", "of_which_eV": {"zero-point": -0.08, "spin–orbit": -0.01}, "dissociation_energy_of_TiEtCl3⁺_into_these_in_ωB97M-V_eV": 7.74}, {"dissociative attachment": "e⁻ + TiEtCl3 → TiEtCl2⁻ (rearranged) + Cl", "eV": {"ωB97M-V": 2.55, "PBE0-D3(BJ)": 2.77, "r²SCAN-D4": 3.21, "B2GP-PLYP-D3(BJ)": 3.01, "CCSD(T)": 3.02}, "agreement": "They agree on its sign, and span 0.66 eV (26% of ωB97M-V's).", "of_which_eV": {"zero-point": -0.11, "spin–orbit": -0.04}, "dissociation_energy_of_TiEtCl3⁻_into_these_in_ωB97M-V_eV": 4.94}, {"dissociative attachment": "e⁻ + TiEtCl3 → TiEtCl2 + Cl⁻", "eV": {"ωB97M-V": 0.49, "PBE0-D3(BJ)": 0.66, "r²SCAN-D4": 0.9, "B2GP-PLYP-D3(BJ)": 0.88, "CCSD(T)": 0.83}, "agreement": "They agree on its sign, and span 0.41 eV (84% of ωB97M-V's).", "of_which_eV": {"zero-point": -0.08, "spin–orbit": 0.0}, "dissociation_energy_of_TiEtCl3⁻_into_these_in_ωB97M-V_eV": 2.88}, {"ion pair": "e⁻ + TiEtCl3 → TiEtCl2⁺ + Cl⁻ + e⁻", "eV": {"ωB97M-V": 8.21, "PBE0-D3(BJ)": 8.25, "r²SCAN-D4": 8.28, "B2GP-PLYP-D3(BJ)": 8.33, "CCSD(T)": 8.35}, "agreement": "They agree on its sign, and span 0.14 eV (2% of ωB97M-V's).", "of_which_eV": {"zero-point": -0.05, "spin–orbit": 0.0}}]}], "notes": ["In ωB97M-V the lowest dissociative ionisation here is e⁻ + TiEtCl3 → TiCl3 + C2H5⁺ + 2 e⁻, at 9.98 eV. It's the lowest in the other methods too.", "In ωB97M-V the lowest dissociative attachment here is e⁻ + TiEtCl3 → TiCl3⁻ + C2H5, at -0.19 eV. It's the lowest in the other methods too."]}, "structures": [{"species": "TiEtCl3", "spin": "singlet", "in_ωB97X-D3(BJ)": {"parts": [{"part": "Ti", "count": 1, "Hirshfeld_charge_e": 0.45}, {"part": "Et", "count": 1, "distances_Å": {"Ti–C": 2.012}, "Hirshfeld_charge_e": -0.03}, {"part": "Cl", "count": 3, "distances_Å": {"Ti–Cl": 2.182}, "Hirshfeld_charge_e": -0.14}], "angles_degrees": {"C–Ti–Cl": [104], "Cl–Ti–Cl": [114, 115]}, "zero_point_energy_eV": 1.871, "atoms_Å": "Ti 0.000 0.000 0.000; C -2.272 -1.367 -1.307; C -0.903 -0.773 -1.624; H -2.731 -1.776 -2.212; H -2.197 -2.176 -0.578; H -2.950 -0.612 -0.904; H -0.953 0.058 -2.336; H -0.194 -1.516 -2.008; Cl 0.233 -1.701 1.345; Cl -1.379 1.538 0.701; Cl 1.884 0.785 -0.765"}}, {"species": "TiEtCl3⁺", "spin": "doublet", "⟨S²⟩_in_ωB97M-V": 0.75, "starts_relaxed": {"by the learned potential": 20, "by DFT": 2}, "in_ωB97X-D3(BJ)": {"parts": [{"part": "Ti", "count": 1, "Hirshfeld_charge_e": 0.54, "Hirshfeld_spin": 0.3}, {"part": "Et", "count": 1, "distances_Å": {"Ti–C": 2.298}, "Hirshfeld_charge_e": 0.45, "Hirshfeld_spin": 0.72}, {"part": "Cl", "count": 3, "distances_Å": {"Ti–Cl": 2.121}, "Hirshfeld_charge_e": 0.0, "Hirshfeld_spin": -0.01}], "angles_degrees": {"C–Ti–Cl": [103, 105], "Cl–Ti–Cl": [114, 115]}, "zero_point_energy_eV": 1.815, "atoms_Å": "Ti 0.000 0.000 0.000; C -2.293 -1.384 -1.359; C -1.013 -0.868 -1.871; H -2.798 -1.823 -2.245; H -2.185 -2.201 -0.644; H -2.964 -0.607 -0.989; H -0.986 0.080 -2.416; H -0.189 -1.560 -2.072; Cl 0.232 -1.644 1.320; Cl -1.310 1.515 0.696; Cl 1.831 0.745 -0.756"}}, {"species": "TiEtCl3⁻", "spin": "doublet", "⟨S²⟩_in_ωB97M-V": 0.75, "starts_relaxed": {"by the learned potential": 20, "by DFT": 2}, "in_ωB97X-D3(BJ)": {"parts": [{"part": "Ti", "count": 1, "Hirshfeld_charge_e": 0.29, "Hirshfeld_spin": 0.91}, {"part": "Et", "count": 1, "distances_Å": {"Ti–C": 2.095}, "Hirshfeld_charge_e": -0.29, "Hirshfeld_spin": 0.01}, {"part": "Cl", "count": 2, "distances_Å": {"Ti–Cl": 2.304}, "Hirshfeld_charge_e": -0.32, "Hirshfeld_spin": 0.02}, {"part": "Cl", "count": 1, "distances_Å": {"Ti–Cl": 2.313}, "Hirshfeld_charge_e": -0.34, "Hirshfeld_spin": 0.03}], "angles_degrees": {"C–Ti–Cl": [100, 107, 109], "Cl–Ti–Cl": [109, 115, 117]}, "zero_point_energy_eV": 1.82, "atoms_Å": "Ti 0.000 0.000 0.000; C -2.343 -1.450 -1.353; C -0.957 -0.873 -1.647; H -2.859 -1.822 -2.250; H -2.273 -2.282 -0.645; H -2.991 -0.695 -0.895; H -1.024 -0.036 -2.359; H -0.303 -1.627 -2.103; Cl 0.199 -1.829 1.387; Cl -1.375 1.708 0.735; Cl 2.005 0.914 -0.702"}}], "notes_on_the_results": {"doubts": ["ωB97M-V is 0.64 eV from CCSD(T) for e⁻ + TiEtCl3 → TiCl3⁻ + C2H5⁺ + e⁻ (and over 0.35 eV for 3 more thresholds), so the main value is unsure.", "CCSD(T) is unsure, since its triples move it by 0.80 eV for e⁻ + TiEtCl3 → TiCl3⁻ + C2H5 (and over 0.6 eV for 2 more thresholds)."]}, "run_times": ["ωB97X-D3(BJ) relaxations of a neutral species, with its vibrations, and its single points in four functionals and with spin–orbit coupling, and its ions at that structure, its Hartree–Fock orbitals and its dipole in small fields, in PySCF (11 atoms): 920 s on 8 vCPUs (AMD EPYC).", "CCSD(T) in a quadruple-zeta basis, in PySCF, 18 runs (4 to 11 atoms): 82 to 5,949 s each on 16 vCPUs (AMD EPYC, Intel Xeon).", "search over the ions' shapes, conformers and spins, with the learned potential OrbMol-v2, 4 runs (4 to 11 atoms): 21 to 57 s each on 4 vCPUs (AMD EPYC, Intel Xeon).", "ωB97X-D3(BJ) relaxations of a cation, with its vibrations, and its single points in four functionals and with spin–orbit coupling, in PySCF (11 atoms): 975 s on 8 vCPUs (Intel Xeon).", "ωB97X-D3(BJ) relaxations of an anion, with its vibrations, and its single points in four functionals and with spin–orbit coupling, in PySCF (11 atoms): 1,861 s on 8 vCPUs (AMD EPYC).", "ωB97X-D3(BJ) relaxations of a neutral species, with its vibrations, and its single points in four functionals and with spin–orbit coupling, and its ions at that structure, its Hartree–Fock orbitals and its dipole in small fields, in PySCF, 4 runs (1 to 10 atoms): 20 to 2,337 s each on 4 vCPUs (AMD EPYC).", "ωB97X-D3(BJ) relaxations of a cation, with its vibrations, and its single points in four functionals and with spin–orbit coupling, in PySCF, 4 runs (1 to 10 atoms): 14 to 991 s each on 4 vCPUs (AMD EPYC).", "ωB97X-D3(BJ) relaxations of an anion, with its vibrations, and its single points in four functionals and with spin–orbit coupling, in PySCF, 4 runs (1 to 10 atoms): 13 to 2,251 s each on 4 vCPUs (AMD EPYC, Intel Xeon).", "CCSD(T) in a quadruple-zeta basis, in PySCF, 6 runs (1 to 7 atoms): 6 to 39 s each on 4 vCPUs (AMD EPYC)."]}